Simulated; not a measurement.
{"formula": "LaRuSn", "space_group": "C2/m", "property": "electric field gradients and quadrupole couplings", "method": {"name": "r²SCAN", "program": "dft", "known_error": "In our tests on 74 crystals, 83 quadrupole couplings of various elements lay typically 10% from the measured ones, and within 25% four times in five, though small ones can be far off."}, "notes": ["The gradients are for atoms at rest. Vzz is the tensor's principal value of largest size. A coupling is the size of eQVzz/h, for the isotope's tabulated quadrupole moment Q (Stone, IAEA, INDC(NDS)-0833, 2021).", "Spin–orbit coupling is left out, which can move the gradients at and beside Sn. In our tests it moved some heavy elements' by next to nothing, and Bi's in Bi₂Se₃ by over half."], "caution": "Some of these results are doubtful; see the notes after them.", "structure": {"cell": {"a": 11.87, "b": 4.865, "c": 5.178, "beta": 104.31}, "sites": [["La", "4i", 0.13, 0, 0.3288], ["Ru", "4i", 0.1882, 0, 0.8498], ["Sn", "4i", 0.4085, 0, 0.1744]], "relaxed_in": "r²SCAN", "starting_structure": "a calculated one from the Open Quantum Materials Database"}, "values": {"sites": {"La": {"Vzz_1e21_V_per_m2": 14.7, "asymmetry": 0.32, "Vzz_axis": "towards a neighbouring Ru", "isotope": "139La", "quadrupole_coupling_size_MHz": 73.1, "highest_NQR_line_MHz": 15.5}, "Ru": {"Vzz_1e21_V_per_m2": 16.5, "asymmetry": 0.53, "isotope": "101Ru", "quadrupole_coupling_size_MHz": 183, "highest_NQR_line_MHz": 52.4}, "Sn": {"Vzz_1e21_V_per_m2": -18.0, "asymmetry": 0.85}}}, "ground_state": {"method": "r²SCAN", "program": "dft", "energy_above_hull_meV_per_atom": 0, "magnetic_order": "none"}, "notes_on_the_results": {"notes": ["At Ru and Sn, a coarser mesh of k-points may change the gradient by up to a quarter, or by 0.04 × 10²¹ V/m² where it is small.", "Where the asymmetry is near 1, Vzz's sign and axis say little."]}, "run_times": {"this_property": ["r²SCAN single point with electric field gradients, 2 runs (6 atoms): 17 s (1,350 k-points) and 39 s (2,808 k-points) on 16 vCPUs (AMD EPYC)."]}}